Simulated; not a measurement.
{"series": "Guests in MoSi₂, on the Mo site", "what_changes": "the guest", "about": "These values are gathered from the members' own records, and the series may have further members that aren't given here. A pair of members is compared in the methods that have both. The methods disagree on it if two put it in opposite orders, each by more than any stated margin, and it's otherwise too close to tell if one is within that margin. Signs are counted likewise. A percentage is null where the mean size is within the margin. Agreement between methods doesn't show that they're right.", "quantities": [{"quantity": "the solution energy from the guest's element, with the replaced atom going to its own pure element, in eV", "methods_and_checks": ["Calculated in the DFT code at 0 K, at r²SCAN's structures, which began from a learned potential's search. The other methods are single points. These solution energies haven't been checked against measurements."], "agreement": {"margin": 0.05, "PBEsol against r²SCAN": {"on_each_pair's_order": {"agree": 756, "disagree": 7, "too_close_to_tell": 17}, "mean_difference": -0.307, "mean_absolute_difference_as_percent_of_the_mean_size": 9.8}, "RPBE against r²SCAN": {"on_each_pair's_order": {"agree": 760, "disagree": 7, "too_close_to_tell": 13}, "mean_difference": -0.33, "mean_absolute_difference_as_percent_of_the_mean_size": 10.4}, "optB86b-vdW against r²SCAN": {"on_each_pair's_order": {"agree": 756, "disagree": 9, "too_close_to_tell": 15}, "mean_difference": -0.398, "mean_absolute_difference_as_percent_of_the_mean_size": 12.6}}}, {"quantity": "the migration barrier of the guest and a vacancy as a pair, along the easiest direction, in eV"}, {"quantity": "the activation energy at a fixed concentration of vacancies, in eV"}, {"quantity": "the binding energy of the lowest pair of the guest and a vacancy, positive where they attract, in eV"}]}